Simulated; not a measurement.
{"formula": "Ta2NbRh9", "space_group": "P4/mmm", "property": "pair of antisites", "of": {"defect": "Nb and Ta on each other's sites", "charge": 0}, "method": {"name": "r²SCAN supercell, relaxed in a fixed cell", "program": "dft", "known_error": "It wasn't checked against measurement; in our tests larger cells changed it by up to 0.52 eV, and may change it by more where the two atoms aren't neighbours or leave their sites."}, "notes": ["Two nearby atoms of unlike elements, from among Nb, Rh and Ta, were exchanged in a supercell of 96 atoms that repeats every 10.9 Å, and all atoms were relaxed in the fixed cell.", "An element's sites are numbered in the order in which the structure lists them.", "The values leave out spin–orbit coupling."], "values": {"energy_to_exchange_two_nearby_atoms_eV": 0.01}, "structure": {"cell": {"a": 3.865, "c": 11.591}, "sites": [["Ta", "2g", 0, 0, 0.3334], ["Nb", "1a", 0, 0, 0], ["Rh", "1c", 0.5, 0.5, 0], ["Rh", "2e", 0, 0.5, 0.5], ["Rh", "2h", 0.5, 0.5, 0.3335], ["Rh", "4i", 0, 0.5, 0.167]], "relaxed_in": "r²SCAN", "starting_structure": "a calculated one from the Alexandria database"}, "ground_state": {"method": "r²SCAN", "program": "dft", "energy_above_hull_meV_per_atom": 2, "magnetic_order": "none"}, "notes_on_the_results": {"notes": ["The cheapest pair is Nb–Ta (3.86 Å), whose exchange takes 0.01 eV.", "The mean distance to the atoms that were nearest to each site goes from 2.73 to 2.73 Å with Ta on Nb's site (12 Rh) and from 2.73 to 2.73 Å with Nb on Ta's site (12 Rh).", "A learned potential (PET-OMat) gave DFT its first guess, and found no other low minimum by pushing the atoms around this pair, leaving aside any in which it goes back. Further pairs were relaxed only with that potential, which puts Nb–Rh1 (2.73 Å), Nb–Rh4 (2.73 Å), Rh4–Ta (2.73 Å) and 5 more higher, though it can misrank them."]}, "run_times": {"this_property": ["The learned potential PET-OMat, relaxations of a supercell with an antisite pair (96 atoms, 9 defect positions): 26 s on 16 vCPUs (Intel Xeon).", "r²SCAN relaxation in a fixed cell, 2 runs (96 atoms, 3×3×3 k-mesh, 3 steps): 64 to 76 s each on 16 vCPUs (AMD EPYC).", "r²SCAN single point, 3 runs (96 atoms): from 1.8 min (3×3×3 k-mesh, spin-polarised) to 2.7 min (108 k-points) on 16 vCPUs (AMD EPYC), summing to 6.4 min.", "r²SCAN single point, 2 runs (12 atoms): 10 s (216 k-points) and 27 s (864 k-points) on 4 vCPUs.", "Together these used 2.5 vCPU-hours.", "Its runs, timed or not, include those on the perfect crystal."]}}